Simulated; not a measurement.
{"fragment": "TaNCl3", "formula": "TaNCl3", "face": "ε-TaN(10-11)", "about": "Part of a network of reactions for the thermal atomic layer deposition of TaN on itself. The slab was cut from the crystal at rev-vdW-DF2's lattice (a = 5.210, c = 2.913 Å), and is 9.2 Å thick, with its lowest 58% of atoms held and N outermost. In rev-vdW-DF2 it had the lowest surface energy of 12 endings with the film's own formula, of 4 low-index faces that aren't polar, each in its smallest cell. In rev-vdW-DF2's tests of this slab with Cl, CO and an adatom, a finer k-mesh than the energies' moved an energy of adsorption by up to 0.02 eV (0.7%), a wider cell (where the site was the same) by 0.006 eV (0.3%), and more held layers by 0.03 eV (1.1%), where the percentages are of those energies' mean size. Vibrations are taken on a rigid slab, so by the reduced mass the stretch of a bond to one of its N, other than H's, can be a quarter or more too low. The film is taken to be this form of the crystal, though it may grow in another, or be amorphous.", "method": "Plane-wave PAW DFT. rev-vdW-DF2 made the structures and vibrations, from starts that learned potentials proposed, and r²SCAN+rVV10, optB88-vdW and RPBE are single points on those structures. optB88-vdW is close kin to rev-vdW-DF2, so their agreement shows little, and RPBE has no dispersion, so it binds large fragments too weakly. A star marks what is adsorbed. Each fragment is alone in its cell on a clean face, where a film that grows is crowded and rough. Energies are electronic, with no zero-point energy unless they say so. The slab is Ta48N48, with its lowest 56 atoms held, in a cell of 1.12 nm² by 27.5 Å, with a dipole correction. Its k-mesh is 2×2 shifted for structures and 3×3 shifted for energies, which are extrapolated from a Gaussian smearing of 0.2 eV. Each energy had a search for lower electronic states. rev-vdW-DF2's also tested for a magnet, and the other methods have spin only where it found one. Free molecules and solids were relaxed in rev-vdW-DF2 too, in cells and meshes of their own, and each method has one cutoff for them and the slab. Atoms count as bonded within 1.22 times the sum of their covalent radii plus 0.1 Å, and hollows of different stacking aren't told apart. Wavenumbers are with the slab held still, so by the reduced mass the stretch of a bond to one of its atoms is too low, by up to about half where that atom is much the lighter.", "search": "The learned potential PET-MAD relaxed 112 starts, which were made by docking it at random sites. It then tried 96 changes to the lowest. Another learned potential relaxed 144 more starts. DFT relaxed 3 of the proposed structures.", "known_errors": ["Against 9 binding energies of H, O and small molecules on Ru, Rh and Ir, derived from measurements, the mean absolute error was 0.33 eV (29% of the mean size) in rev-vdW-DF2, 0.49 (43%) in r²SCAN+rVV10, 0.33 (29%) in optB88-vdW and 0.29 (25%) in RPBE. In rev-vdW-DF2, all of them were too strong. RPBE's error is mostly that of NH₃ and two alkanes, which it binds too weakly or not at all. In rev-vdW-DF2, 7 differences between them of over 0.2 eV (0.61 on average) were 25% off, and 100% had the right sign. So rev-vdW-DF2 missed our pass mark (0.2 eV and 25%, with differences under 50% off and 85% right in sign). Trends between faces are barely tested. No measured case had a halogen, a precursor or a large ligand, or was on Mo or a compound.", "In all 26 whole reactions that were checked against tabulated enthalpies (of metal halides, carbonyls and RuO₄), all four methods put the way from the gaseous precursor to the film too far uphill, by a mean 1.6 to 1.9 eV a molecule (47% to 57% of the mean size). Their spread doesn't show this error, and how it's shared among the steps is unknown.", "A random 75 early fragments were searched again, about three times as hard and from another seed. In rev-vdW-DF2 that found a state over 0.1 eV lower (3% of a mean formation energy) in 6 of them, by at most 0.8 eV. The larger ones among them had had about 50 to 65 starts on PET-MAD, where later ones have 112."], "first_starts_that_became_something_else_on_PET-MAD": {"TaNCl2* + Cl*": 54, "TaNCl* + 2 Cl*": 3}, "formation_energy_eV": {"reaction": "Ta(solid) + 3 HCl(g) + NH3(g) → TaNCl3* + 3 H2(g)", "rev-vdW-DF2": -7.22, "r²SCAN+rVV10": -7.67, "optB88-vdW": -7.64, "RPBE": -5.71, "range": "1.96 eV, 28% of their mean size (0.45 eV without RPBE)", "signs": "agree"}, "in_rev-vdW-DF2": {"bonded": "Ta to 1 N and 2 Ta; Cl to 1 Ta (×2); N to 2 Ta", "bonds_to_the_slab_Å": {"Ta1–N(s)": [2.01], "Ta1–Ta(s)": [2.93, 3.29], "Cl2–Ta(s)": [2.57], "Cl3–Ta(s)": [2.57], "N5–Ta(s)": [2.11, 2.22]}, "own_bonds_Å": {"Ta1–Cl2": 2.44, "Ta1–Cl3": 2.68, "Ta1–Cl4": 2.34, "Ta1–N5": 1.85}, "bader_charge_e": -1.0, "bader_charges_e": {"Ta1": 2.25, "Cl2": -0.61, "Cl3": -0.64, "Cl4": -0.58, "N5": -1.43}, "work_function_eV": {"clean": 4.28, "with_it": 4.83}, "d_band_centre_of_the_bonded_atoms_when_clean_eV": 0.86, "largest_move_of_a_slab_atom_Å": 0.14, "wavenumbers_cm-1": "54 60 66 87 98 148 162 172 207 223 284 312 358 433 828", "poses_and_their_eV_above_it_on_the_structures_mesh": [["Ta to 1 N and 2 Ta; Cl to 1 Ta (×2); N to 2 Ta", 0.0], ["Ta to 2 N and 4 Ta; Cl to 2 Ta; Cl to 1 Ta; N to 2 Ta", 0.05], ["Ta to 1 N and 3 Ta; Cl to 1 Ta (×2); N to 2 Ta", 0.22]], "structure_Å": "Ta1 0.00 0.00 1.61; Cl2 -1.85 -1.56 1.95; Cl3 2.67 0.10 1.72; Cl4 0.20 0.48 3.89; N5 -0.66 1.44 0.65; Ta(s) -0.10 0.49 -1.27; Ta(s) -1.36 -2.13 -0.50; N(s) 0.44 -1.18 0.04; Ta(s) 3.97 0.51 -0.45; Ta(s) -1.36 3.08 -0.48"}, "run_times": ["a search for a fragment's poses with the learned potential PET-MAD (101 atoms): 698 s on 16 vCPUs (Intel Xeon).", "relaxations with a learned potential, and not DFT (101 atoms): 14 s on one shared H100.", "rev-vdW-DF2 relaxation of a slab, 4 runs (96 to 101 atoms): 72 to 1,572 s each on 16 vCPUs (AMD EPYC, Intel Xeon).", "rev-vdW-DF2 single point on a slab, with a search for lower electronic states, 4 runs (96 to 101 atoms): 88 to 674 s each on 16 vCPUs (AMD EPYC, Intel Xeon).", "r²SCAN+rVV10 single point on a slab, with a search for lower electronic states, 2 runs (96 to 101 atoms): 248 to 280 s each on 16 vCPUs (AMD EPYC).", "optB88-vdW single point on a slab, with a search for lower electronic states, 2 runs (96 to 101 atoms): 122 to 127 s each on 16 vCPUs (AMD EPYC, Intel Xeon).", "RPBE single point on a slab, with a search for lower electronic states, 2 runs (96 to 101 atoms): 103 to 131 s each on 16 vCPUs (Intel Xeon).", "rev-vdW-DF2 force constants of an adsorbate by finite differences in the DFT code (101 atoms): 3,739 s on 16 vCPUs (Intel Xeon)."]}